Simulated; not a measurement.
{"material": "amorphous SiO₂/largely crystalline HfO₂ with an oxide layer of 75% Zr and 25% Pb", "family": "dipole layers between amorphous silica and largely crystalline hafnia", "design": {"dopant": "Zr", "codopant": "Pb", "share": 25}, "added_cations_1e14_per_cm2": {"Pb": 1.81, "Zr": 5.44}, "method": "Learned potentials made this structure. NEP89 quenched the two films, and PET-MAD relaxed them, and then, with every mass set to 25 u, melted the middle of the stack at 5000 K, held it at 3200 K for 4.5 ps, cooled it to 1400 K in 9 ps and then to 100 K, and relaxed it. r²SCAN at 500 eV (PAW, Γ point, dipole correction) then relaxed it for up to 12 steps, towards 0.12 eV/Å. Atoms tagged 0 stayed where the potentials put them, and those tagged 2 moved as one body. The undoped stacks' and crystalline oxides' values were calculated beforehand in the DFT code, with the same PAW files. A threshold shift is the vacuum step of a blank, which is the same stack with a layer of HfO₂, less this stack's.", "check_against_measurements": "This method missed its check: for six elements, differences between mean shifts were 0.32 V off, where 0.25 was allowed and predicting no change gives 0.44. That supports a large change's direction, and not its size. The other quantities are unchecked. No measured shift was compared for Pb. No measured shift was compared for Zr.", "limits": "There is no silicon channel, gate metal or fixed charge, and the layer was put at the interface by hand. The potentials have no explicit long-range electrostatics. PET-MAD's energies favour large dipoles more than r²SCAN's do, so it probably exaggerates differences between layers. The slab's free faces can set its gap. The melt's height is fixed by an assumed volume for each oxide, which the added thickness mostly repeats.", "note": "This is one small glass. Its step scatters from glass to glass by 0.6 to 1.2 V, depending on the layer, so only the mean of many is a prediction. A state's shares are as the DFT code divides it among the atoms, and another division would give other shares.", "zero_of_the_shifts": "The blank only adds HfO₂ to HfO₂, which should shift nothing, yet its vacuum step lies 0.26 ± 0.05 V from that of the stack with no layer, for an unknown cause. So the zero of these shifts is unsure by about that much, and those from the blank were mostly more negative than the measured ones. This layer's mean shift is negative from the blank and positive from the stack with no layer, so the calculation doesn't show which way it moves a threshold.", "threshold_shift_of_all_cells_V": {"mean": -0.246, "standard_error": 0.059, "cells": 128, "mean_from_the_stack_with_no_layer": 0.019}, "r2SCAN": {"vacuum_step_hafnia_less_silica_eV": -0.349, "slab_gap_eV": 2.948, "highest_filled_state_shares": {"O": 0.94, "Si": 0.0, "Hf": 0.05, "Zr": 0.0, "Pb": 0.0}, "lowest_empty_state_shares": {"O": 0.37, "Si": 0.01, "Hf": 0.01, "Zr": 0.28, "Pb": 0.32}, "threshold_shift_V": -0.917, "largest_force_left_eV_per_angstrom": 0.117, "dopants": {"Pb": {"effective_coordination_number": 4.5, "oxygen_bond_angstrom": 2.484, "share_of_its_oxygens_on_Si": 0.36, "share_of_its_oxygens_on_Hf": 0.64}, "Zr": {"effective_coordination_number": 5.44, "oxygen_bond_angstrom": 2.097, "share_of_its_oxygens_on_Si": 0.58, "share_of_its_oxygens_on_Hf": 0.42}}, "Si_O_Si_bridges": 37, "oxygens_on_one_Si": 22, "O_O_bonds": 0}, "structure_from_the_learned_potentials": {"cell_angstrom": [10.5, 10.5, 29.0], "elements": "O O Si O O O O O O Si Si O Si Si Si O O O Si O O O Si O O O Si Si O O Si O O O Si O Si O O Si O O O O O Si O Si O Si Si O O Si Si Si O O O O O Si O O O O Si Si O O O O Hf O O Hf Hf O O Hf O O O Hf O O O O O O O O O Hf O O O Hf Hf O O Hf O Hf O O Hf O Hf O Hf O O O Hf O Hf Hf O O O O O Hf Hf O Hf Hf Hf Hf O O O O O O Hf O O O O Hf O O O O O O Zr O O Zr O Zr Pb Zr O Pb O O O Zr O O O Zr", "tags": "0111101110000010111110111110000101101110001000100110001101101110110101012112212111112221121122221122211112222121211112222211211211111122112222221111111111111111111111", "positions_angstrom": [[4.499, 5.243, 7.992], [1.732, 3.02, 9.968], [4.715, 4.206, 11.804], [9.119, 7.336, 20.28], [1.994, 9.988, 15.568], [5.368, 9.921, 7.822], [8.42, 6.572, 14.393], [6.01, 0.184, 12.152], [10.379, 5.216, 10.484], [0.792, 3.009, 8.643], [7.914, 2.068, 6.368], [8.447, 5.785, 8.502], [2.76, 0.124, 5.628], [0.438, 2.083, 5.858], [8.846, 5.366, 10.026], [2.792, 8.955, 5.215], [5.143, 4.824, 10.389], [8.124, 6.494, 10.973], [10.033, 6.693, 13.95], [8.021, 3.981, 10.512], [10.084, 9.851, 11.051], [0.823, 3.657, 5.473], [3.018, 8.164, 10.555], [5.606, 1.128, 9.804], [7.671, 9.115, 10.434], [9.225, 4.312, 15.931], [8.659, 0.248, 14.434], [3.788, 9.513, 8.016], [1.086, 4.467, 7.924], [6.609, 2.054, 5.363], [2.963, 7.455, 6.046], [1.389, 10.068, 12.955], [4.731, 3.863, 5.738], [4.326, 10.157, 14.261], [4.744, 6.03, 9.394], [4.02, 1.155, 5.21], [0.657, 0.201, 16.133], [10.381, 7.868, 12.918], [5.94, 7.16, 9.588], [8.201, 5.135, 7.045], [9.337, 1.757, 5.615], [6.716, 5.608, 6.476], [5.11, 7.658, 14.391], [8.079, 3.522, 7.072], [2.84, 0.066, 7.247], [6.01, 0.874, 8.238], [3.364, 6.716, 9.886], [5.057, 2.26, 5.896], [9.622, 5.495, 6.274], [8.996, 2.639, 10.638], [5.083, 1.224, 11.356], [3.342, 8.028, 7.523], [1.396, 0.926, 5.168], [5.08, 5.308, 6.463], [0.611, 9.036, 12.01], [9.013, 8.471, 19.163], [7.493, 1.018, 7.559], [7.211, 10.246, 14.981], [8.907, 1.835, 14.344], [1.676, 6.366, 6.062], [5.424, 5.08, 13.01], [6.981, 7.672, 10.758], [9.8, 2.727, 9.254], [4.261, 6.503, 5.665], [3.505, 9.399, 9.624], [2.508, 7.809, 17.106], [0.707, 5.04, 6.412], [8.54, 10.208, 11.289], [0.707, 1.94, 7.44], [1.452, 8.22, 10.886], [5.08, 1.998, 7.509], [6.354, 7.789, 12.22], [9.059, 4.637, 22.293], [0.651, 2.978, 18.057], [10.389, 5.715, 17.771], [3.808, 2.05, 23.399], [7.308, 2.051, 23.401], [2.749, 2.11, 18.903], [5.556, 5.999, 23.774], [1.976, 9.0, 18.624], [3.39, 1.951, 15.491], [0.784, 1.748, 15.7], [8.767, 9.908, 19.904], [7.426, 1.068, 19.577], [0.304, 8.773, 22.017], [9.06, 3.194, 23.823], [3.807, 8.772, 22.014], [2.727, 6.797, 14.739], [1.568, 4.233, 15.662], [3.811, 6.051, 21.815], [5.63, 2.16, 19.688], [9.805, 10.104, 15.429], [7.302, 8.771, 22.016], [9.052, 9.885, 22.3], [7.305, 6.052, 21.815], [9.053, 0.751, 23.773], [0.744, 0.178, 17.8], [5.888, 8.857, 18.379], [5.555, 9.889, 22.303], [7.312, 3.522, 22.007], [2.056, 3.192, 23.816], [0.761, 1.475, 19.456], [5.699, 10.043, 20.17], [1.652, 6.066, 16.433], [7.528, 5.204, 17.77], [0.308, 6.053, 21.814], [5.56, 4.639, 22.292], [5.556, 0.754, 23.78], [0.304, 7.296, 23.403], [7.886, 8.081, 18.018], [3.806, 7.297, 23.403], [7.58, 2.669, 18.142], [9.051, 8.44, 23.828], [5.235, 4.813, 20.085], [2.664, 3.092, 17.02], [2.873, 5.148, 17.781], [6.042, 3.915, 18.541], [0.306, 2.049, 23.397], [2.055, 5.997, 23.77], [3.81, 3.521, 22.005], [2.056, 0.75, 23.77], [0.303, 0.802, 21.814], [4.825, 7.333, 18.991], [4.067, 0.85, 19.757], [7.302, 7.296, 23.404], [4.728, 3.39, 17.239], [9.313, 3.741, 18.332], [2.055, 9.884, 22.298], [3.58, 5.961, 19.673], [0.267, 6.294, 19.802], [3.166, 4.687, 12.11], [9.904, 2.923, 11.942], [1.889, 4.902, 20.235], [2.028, 10.392, 20.167], [3.813, 0.802, 21.816], [2.055, 8.44, 23.826], [6.071, 9.328, 13.556], [9.357, 1.984, 19.619], [7.303, 0.802, 21.817], [0.308, 3.522, 22.003], [5.553, 8.443, 23.832], [2.059, 4.636, 22.292], [9.056, 5.999, 23.772], [5.558, 3.196, 23.818], [6.756, 0.218, 17.93], [2.078, 7.449, 19.85], [0.03, 5.207, 13.413], [5.323, 8.837, 16.525], [2.653, 0.97, 13.736], [3.704, 8.121, 12.026], [1.538, 2.726, 13.258], [3.996, 6.584, 13.214], [3.569, 1.062, 11.91], [8.725, 6.21, 16.551], [7.7, 4.748, 13.049], [1.153, 4.005, 11.613], [0.04, 6.976, 15.485], [5.765, 1.382, 16.111], [8.235, 1.222, 10.789], [0.014, 8.29, 18.501], [9.405, 4.68, 20.042], [3.646, 8.652, 15.593], [3.81, 9.975, 18.304], [8.428, 10.019, 12.935], [5.393, 2.762, 11.895], [10.467, 3.232, 14.585]]}, "structure_after_r2SCAN": {"cell_angstrom": [10.5, 10.5, 29.0], "elements": "O O Si O O O O O O Si Si O Si Si Si O O O Si O O O Si O O O Si Si O O Si O O O Si O Si O O Si O O O O O Si O Si O Si Si O O Si Si Si O O O O O Si O O O O Si Si O O O O Hf O O Hf Hf O O Hf O O O Hf O O O O O O O O O Hf O O O Hf Hf O O Hf O Hf O O Hf O Hf O Hf O O O Hf O Hf Hf O O O O O Hf Hf O Hf Hf Hf Hf O O O O O O Hf O O O O Hf O O O O O O Zr O O Zr O Zr Pb Zr O Pb O O O Zr O O O Zr", "tags": "0111101110000010111110111110000101101110001000100110001101101110110101012112212111112221121122221122211112222121211112222211211211111122112222221111111111111111111111", "positions_angstrom": [[4.499, 5.243, 7.992], [1.752, 2.998, 9.943], [4.779, 4.184, 11.755], [9.065, 7.189, 20.062], [1.954, 9.881, 15.342], [5.368, 9.921, 7.822], [8.381, 6.498, 14.211], [6.024, 0.176, 12.111], [10.395, 5.213, 10.443], [0.792, 3.009, 8.643], [7.914, 2.068, 6.368], [8.447, 5.785, 8.502], [2.76, 0.124, 5.628], [0.438, 2.083, 5.858], [8.853, 5.413, 10.04], [2.792, 8.955, 5.215], [5.234, 4.834, 10.363], [8.168, 6.609, 10.901], [9.993, 6.651, 13.762], [8.041, 4.028, 10.565], [10.013, 9.789, 10.835], [0.823, 3.657, 5.473], [3.016, 8.2, 10.554], [5.635, 1.141, 9.785], [7.555, 9.169, 10.337], [9.177, 4.238, 15.657], [8.624, 0.158, 14.289], [3.788, 9.513, 8.016], [1.086, 4.467, 7.924], [6.609, 2.054, 5.363], [2.963, 7.455, 6.046], [1.275, 10.093, 12.755], [4.731, 3.863, 5.738], [4.27, 10.069, 14.105], [4.798, 6.031, 9.373], [4.02, 1.155, 5.21], [0.619, 0.08, 15.925], [10.344, 7.832, 12.742], [5.996, 7.146, 9.417], [8.201, 5.135, 7.045], [9.337, 1.757, 5.615], [6.716, 5.608, 6.476], [5.12, 7.562, 14.338], [8.079, 3.522, 7.072], [2.84, 0.066, 7.247], [6.01, 0.874, 8.238], [3.463, 6.734, 9.969], [5.057, 2.26, 5.896], [9.622, 5.495, 6.274], [9.003, 2.674, 10.655], [5.095, 1.209, 11.321], [3.342, 8.028, 7.523], [1.396, 0.926, 5.168], [5.08, 5.308, 6.463], [0.543, 9.016, 11.828], [8.971, 8.337, 18.962], [7.493, 1.018, 7.559], [7.179, 10.14, 14.825], [8.822, 1.748, 14.225], [1.676, 6.366, 6.062], [5.482, 5.035, 12.975], [6.96, 7.681, 10.637], [9.804, 2.74, 9.266], [4.261, 6.503, 5.665], [3.533, 9.416, 9.621], [2.429, 7.725, 16.895], [0.707, 5.04, 6.412], [8.501, 10.206, 11.169], [0.707, 1.94, 7.44], [1.427, 8.206, 10.725], [5.08, 1.998, 7.509], [6.166, 7.737, 12.03], [9.007, 4.503, 22.074], [0.604, 2.851, 17.813], [10.342, 5.615, 17.538], [3.756, 1.916, 23.18], [7.256, 1.917, 23.182], [2.719, 2.003, 18.676], [5.504, 5.865, 23.555], [1.932, 8.871, 18.454], [3.322, 1.86, 15.319], [0.734, 1.608, 15.435], [8.714, 9.761, 19.718], [7.426, 0.966, 19.394], [0.252, 8.64, 21.798], [9.008, 3.061, 23.604], [3.755, 8.639, 21.795], [2.727, 6.686, 14.551], [1.506, 4.117, 15.475], [3.759, 5.917, 21.596], [5.59, 2.018, 19.411], [9.75, 9.98, 15.271], [7.25, 8.638, 21.797], [9.0, 9.752, 22.081], [7.253, 5.919, 21.596], [9.001, 0.617, 23.554], [0.721, 0.055, 17.58], [5.84, 8.734, 18.204], [5.503, 9.755, 22.084], [7.26, 3.389, 21.788], [2.004, 3.058, 23.598], [0.729, 1.365, 19.216], [5.628, 9.9, 19.952], [1.606, 5.966, 16.19], [7.503, 5.084, 17.518], [0.256, 5.92, 21.595], [5.508, 4.505, 22.073], [5.504, 0.62, 23.561], [0.252, 7.162, 23.184], [7.869, 7.919, 17.789], [3.754, 7.163, 23.184], [7.547, 2.544, 17.916], [8.999, 8.307, 23.609], [5.186, 4.672, 19.857], [2.649, 3.029, 16.827], [2.801, 5.073, 17.558], [6.016, 3.805, 18.3], [0.254, 1.916, 23.178], [2.003, 5.863, 23.551], [3.758, 3.387, 21.786], [2.004, 0.616, 23.551], [0.251, 0.668, 21.595], [4.76, 7.161, 18.636], [4.017, 0.744, 19.558], [7.25, 7.163, 23.185], [4.691, 3.367, 17.005], [9.269, 3.624, 18.084], [2.003, 9.75, 22.079], [3.536, 5.816, 19.456], [0.222, 6.159, 19.59], [3.23, 4.677, 12.028], [9.91, 2.935, 11.97], [1.845, 4.762, 20.006], [1.978, 10.288, 19.954], [3.761, 0.668, 21.597], [2.003, 8.306, 23.607], [5.994, 9.245, 13.435], [9.331, 1.858, 19.392], [7.251, 0.669, 21.598], [0.256, 3.388, 21.784], [5.501, 8.31, 23.613], [2.007, 4.502, 22.073], [9.004, 5.865, 23.553], [5.506, 3.063, 23.599], [6.878, 0.021, 17.778], [2.046, 7.315, 19.653], [0.05, 5.184, 13.264], [5.283, 8.987, 16.346], [2.605, 0.915, 13.608], [3.584, 8.225, 12.068], [1.586, 2.713, 13.111], [4.039, 6.566, 13.06], [3.575, 1.053, 11.811], [8.69, 6.181, 16.374], [7.666, 4.475, 13.214], [1.206, 4.034, 11.565], [-0.001, 6.937, 15.296], [5.71, 1.054, 16.071], [8.234, 1.261, 10.781], [-0.023, 8.179, 18.317], [9.365, 4.544, 19.798], [3.596, 8.571, 15.447], [3.768, 9.859, 18.126], [8.455, 9.942, 12.798], [5.434, 2.736, 11.862], [10.424, 3.127, 14.378]]}, "run_times": ["melt and quench of 2 cells with the learned potential PET-MAD, 64 runs (166 atoms): 2,293 to 5,320 s each on 4 vCPUs (AMD EPYC, Intel Xeon).", "r²SCAN relaxation, 128 runs (166 atoms): 128 to 1,080 s each on 16 vCPUs (AMD EPYC, Intel Xeon).", "HSE06 single point, 4 runs (166 atoms): 468 to 737 s each on 16 vCPUs (AMD EPYC, Intel Xeon)."]}